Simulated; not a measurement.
{"formula": "Zr3Cr2Ga6", "space_group": "Pmmn", "property": "electric field gradients and quadrupole couplings", "method": {"name": "r²SCAN", "program": "dft", "known_error": "In our tests on 74 crystals, none a known magnet or with a U, 83 quadrupole couplings lay typically 10% from the measured ones, but small ones can be far off, and in four salts with nearly degenerate d orbitals Fe's Mössbauer splittings were mostly 1.6 to 3 times too large."}, "notes": ["The gradients are for atoms at rest. Vzz is the tensor's principal value of largest size. A coupling is the size of eQVzz/h, for the isotope's tabulated quadrupole moment Q (Stone, IAEA, INDC(NDS)-0833, 2021). A site's number counts its element's sites in the structure's order.", "The gradients are those of the magnetic state, whose order, uneven filling of the orbitals or slight distortion can give a site a gradient or an asymmetry that the structure's symmetry forbids. Where it makes a site's atoms differ, the largest is given. An NQR line leaves out the hyperfine field of that order, which would split it.", "The remaining notes are on the crystal's structure and ground state.", "r²SCAN puts the magnetic metals Cr, Fe and Co too low in energy beside many of their compounds, so one that has been made can seem unstable, most of all where that element is among its competing phases.", "r²SCAN can give a metal moments that are too large, or that the real one lacks, and can choose the wrong order."], "caution": "Some of these results are doubtful; see the notes after them.", "values": {"sites": {"Zr1": {"Vzz_1e21_V_per_m2": 3.83, "asymmetry": 0.59, "isotope": "91Zr", "quadrupole_coupling_size_MHz": 16.3, "highest_NQR_line_MHz": 4.62}, "Zr2": {"Vzz_1e21_V_per_m2": -3.35, "asymmetry": 0.97, "isotope": "91Zr", "quadrupole_coupling_size_MHz": 14.2, "highest_NQR_line_MHz": 3.78}, "Cr": {"Vzz_1e21_V_per_m2": 3.14, "asymmetry": 0.24, "isotope": "53Cr", "quadrupole_coupling_size_MHz": 11.4, "highest_NQR_line_MHz": 5.74}, "Ga1": {"Vzz_1e21_V_per_m2": 9.64, "asymmetry": 0.6, "Vzz_axis": "along a", "isotope": "69Ga", "quadrupole_coupling_size_MHz": 39.9, "highest_NQR_line_MHz": 21.1}, "Ga2": {"Vzz_1e21_V_per_m2": 7.79, "asymmetry": 0.77, "Vzz_axis": "along c", "isotope": "69Ga", "quadrupole_coupling_size_MHz": 32.2, "highest_NQR_line_MHz": 17.6}, "Ga3": {"Vzz_1e21_V_per_m2": 7.11, "asymmetry": 0.27, "Vzz_axis": "at 84° to its shortest bond (to Cr)", "isotope": "69Ga", "quadrupole_coupling_size_MHz": 29.4, "highest_NQR_line_MHz": 14.9}, "Ga4": {"Vzz_1e21_V_per_m2": -5.21, "asymmetry": 0.51, "Vzz_axis": "along b", "isotope": "69Ga", "quadrupole_coupling_size_MHz": 21.5, "highest_NQR_line_MHz": 11.2}}}, "structure": {"origin_choice": 2, "cell": {"a": 5.439, "b": 8.832, "c": 7.841}, "sites": [["Zr", "2a", 0.25, 0.25, 0.2369], ["Zr", "4e", 0.25, 0.5313, 0.6397], ["Cr", "4c", 0, 0, 0], ["Ga", "2a", 0.25, 0.25, 0.8739], ["Ga", "2b", 0.25, 0.75, 0.9165], ["Ga", "4e", 0.25, 0.5588, 0.2716], ["Ga", "4f", 0.0086, 0.25, 0.5538]], "relaxed_in": "r²SCAN", "starting_structure": "a calculated one from the Materials Project"}, "ground_state": {"method": "r²SCAN", "program": "dft", "energy_above_hull_meV_per_atom": 27, "magnetic_order": "antiferromagnetic"}, "notes_on_the_results": {"notes": ["By Löwdin's projections, Ga1's p orbital along the axis of Vzz holds 0.58 electrons, and the two across it 0.83 each on average; Ga2's p orbital along the axis of Vzz holds 0.68 electrons, and the two across it 0.89 each on average; Ga3's p orbital along the axis of Vzz holds 0.68 electrons, and the two across it 0.84 each on average. These counts move charge from anions to cations, so they compare only between sites with like neighbours, and to about 0.03 electron. In our tests such counts followed large changes of a gradient, but not always those of about 10%.", "At Zr1, Zr2 and Cr, a coarser mesh of k-points may change the gradient by up to a quarter, or by 0.04 × 10²¹ V/m² where it is small.", "Where the asymmetry is near 1, Vzz's sign and axis say little."]}, "run_times": {"this_property": ["r²SCAN single point with electric field gradients, 2 runs (22 atoms, spin-polarised): 88 s (240 k-points) and 5.8 min (504 k-points) on 16 vCPUs (AMD EPYC).", "r²SCAN single point (22 atoms, 240 k-points, spin-polarised): 2.6 min on 16 vCPUs (AMD EPYC).", "Together these used 2.6 vCPU-hours."]}}